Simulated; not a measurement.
{"molecule": "FeMe", "what": "The cross section and rate for the ionisation of methyliron by electrons, with its polarisability, in the gas", "formula": "CH3Fe", "ligands": {"Me": "methyl"}, "about": "Each species is calculated as one molecule in vacuum, in its lowest form found. Molecules are chosen to fill series, and some have never been made.", "series": ["The ions of MMe, in the gas", "The ions of FeX, in the gas"], "method": {"structure": "The lowest form found of the neutral, a quartet, from starts that the learned potential OrbMol-v2 proposed. It was relaxed in ωB97X-D3(BJ), in PySCF.", "cross_section": "The binary-encounter-Bethe (BEB) model of Kim and Rudd (Phys. Rev. A 50, 3954), a formula with no fitted constant, on the binding and kinetic energies of Hartree–Fock orbitals from PySCF 2.15.1. Those are in def2-TZVP. The level with the largest share (53%) of the orbital that ωB97X-D3(BJ)'s ion lacks is moved to ωB97M-V's vertical ionisation energy, as is any that lies above that, and the others keep Hartree–Fock's energies, which are often too deep. The rates depend strongly on those levels, so they're rougher than the peak. It's the total over all the ions that a collision gives, but leaves out excitation followed by autoionisation. Orbitals of like energies are listed together. Atoms beyond Ne have that basis uncontracted, and SBKJC core potentials, after Huo and Kim (Chem. Phys. Lett. 319, 576). Ionisation from those cores is left out.", "on_G₀W₀'s_levels": "The same sum, on ωB97X-D3(BJ)'s orbitals in that basis, with their binding energies from PySCF's G₀W₀ (density-fitted, by analytic continuation), and with no level moved. Each estimates a band of the photoelectron spectrum, without spin–orbit coupling, though beyond about 20 eV a real band often breaks up into satellites. Levels that DFT puts deeper than 40 eV only keep DFT's energies, and are marked so. A level's make-up is Löwdin's, in the free atoms' orbitals. Each spin has levels of its own, which only roughly stand for the ion's multiplets.", "dipole_and_polarisability": "ωB97M-V without its VV10 term, in PySCF, with all electrons in x2c-TZVPPall and diffuse functions. The polarisability is the electronic part alone, from the dipole in small static fields."}, "checks_against_measurements": ["On 1 measured peak cross section of a transition metal's compound, BEB on Hartree–Fock's levels is off by 0.30 Å² (2.0%), but that is too few to judge. BEB on G₀W₀'s levels is off by 9.7%.", "The rates, and the cross sections away from the peak, aren't checked.", "On 23 measured first photoelectron bands of transition metals' compounds (mostly closed shells), G₀W₀ is off by a mean of 0.25 eV (2.6%) and at most 0.7 eV, which passes the limit of 5% that was set beforehand. Their deeper levels aren't checked.", "On 16 measured polarisabilities (of hydrides, halides, three metallocenes and OsO4), ωB97M-V is off by a mean of 0.31 Å³ (3.6%), which passes the limit of 6% that was set beforehand, as do its trends. It had no case like this one, so this counts as unchecked."], "doubts": ["Some of these results are doubtful; see the notes after them."], "vertical_ionisation_energy_eV": {"ωB97M-V": 7.21, "PBE0-D3(BJ)": 7.02, "r²SCAN-D4": 7.19, "B2GP-PLYP-D3(BJ)": 6.84, "CCSD(T)": 7.04}, "Hartree–Fock_orbitals_[binding_eV,kinetic_eV,electrons]": [[6.5, 12.4, 1, "moved to the ionisation energy"], [9.8, 28.4, 1], [11.5, 32.6, 1], [12.6, 179.4, 1], [14.3, 33.2, 2], [14.5, 25.3, 2], [16.6, 195.2, 1], [17.9, 198.1, 1], [18.6, 192.1, 3], [24.6, 34.8, 2], [67.5, 102.5, 1], [69.2, 102.8, 2], [80.4, 105.0, 2], [82.4, 106.1, 1], [110.3, 55.9, 1], [120.6, 56.8, 1], [304.2, 435.9, 2]], "BEB_cross_section_Å²": {"8 eV": 0.193, "10 eV": 0.689, "12 eV": 1.25, "15 eV": 2.1, "20 eV": 3.6, "30 eV": 5.45, "50 eV": 6.74, "70 eV": 6.88, "100 eV": 6.6, "200 eV": 5.3, "500 eV": 3.25, "1000 eV": 2.03}, "its_peak": {"eV": 65, "Å²": 6.89}, "BEB_rate_coefficient_for_Maxwellian_electrons_m³_per_s": {"kT = 2 eV": {"with_the_methods'_highest_and_lowest_ionisation_energies": [9.4e-16]}, "kT = 3 eV": {"with_the_methods'_highest_and_lowest_ionisation_energies": [4.3e-15]}, "kT = 5 eV": {"with_the_methods'_highest_and_lowest_ionisation_energies": [1.8e-14]}, "kT = 10 eV": {"with_the_methods'_highest_and_lowest_ionisation_energies": [6.5e-14]}}, "on_G₀W₀'s_levels": {"G₀W₀_levels_[binding_eV,kinetic_eV,electrons,make-up]": [[6.6, 67.8, 1, "61% Fe 4s, 36% Fe 3d"], [7.5, 175.8, 1, "99% Fe 3d"], [8.5, 58.9, 1, "45% C 2p, 32% Fe 4s"], [9.8, 53.7, 1, "67% C 2p, 20% Fe 3d"], [9.8, 188.2, 1, "100% Fe 3d"], [10.7, 180.5, 3, "91% Fe 3d"], [11.1, 140.7, 1, "73% Fe 3d, 23% C 2p"], [13.5, 26.1, 2, "58% C 2p, 38% H 1s"], [13.6, 43.4, 2, "52% C 2p, 32% H 1s"], [21.3, 34.7, 2, "52% C 2s, 42% H 1s"], [60.1, 102.4, 3, "100% Fe 3p", "DFT's"], [64.8, 104.1, 3, "100% Fe 3p", "DFT's"], [95.6, 55.6, 1, "99% Fe 3s", "DFT's"], [100.0, 56.2, 1, "99% Fe 3s", "DFT's"], [278.5, 435.5, 2, "99% C 1s", "DFT's"]], "BEB_cross_section_Å²": {"8 eV": 0.158, "10 eV": 0.54, "12 eV": 1.12, "15 eV": 2.14, "20 eV": 3.8, "30 eV": 5.97, "50 eV": 7.71, "70 eV": 8.14, "100 eV": 8.08, "200 eV": 6.82, "500 eV": 4.32, "1000 eV": 2.72}, "its_peak": {"eV": 80, "Å²": 8.18}, "BEB_rate_coefficient_for_Maxwellian_electrons_m³_per_s": {"kT = 2 eV": 6.7e-16, "kT = 3 eV": 3.5e-15, "kT = 10 eV": 6.6e-14}}, "in_ωB97M-V": {"dipole_moment_D": 1.87, "mean_polarisability_Å³": "It has no value, since the dipole didn't change linearly with the field."}, "atoms_in_ωB97X-D3(BJ)_Å": "Fe 0.000 0.000 0.000; C 1.900 -0.388 0.335; H 2.017 -0.791 1.344; H 2.254 -1.121 -0.394; H 2.484 0.532 0.241", "notes_on_the_results": {"doubts": ["Hartree–Fock's electronic state is only partly like DFT's, so the sum on its levels is rougher than usual.", "In the reference determinant of CCSD(T), FeMe is a mixture of spins (⟨S²⟩ is 4.38, against 3.75 for a pure quartet), which makes CCSD(T) and B2GP-PLYP-D3(BJ) less sure."]}, "run_times": ["ωB97X-D3(BJ) relaxations of a neutral species, with its vibrations, and its single points in four functionals and with spin–orbit coupling, and its ions at that structure, its Hartree–Fock orbitals and its dipole in small fields, in PySCF (5 atoms): 368 s on 4 vCPUs (AMD EPYC).", "ωB97X-D3(BJ) single points of a neutral and its cation, with the neutral's Hartree–Fock orbitals and G0W0 levels, in PySCF (5 atoms): 44 s on 4 vCPUs (AMD EPYC)."]}